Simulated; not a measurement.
{"formula": "LaAlO3", "space_group": "R-3c", "property": "relaxed structure and ground state", "method": {"name": "LAK", "program": "VASP 6.6.1", "in_general": "The crystal is relaxed with density functional theory in VASP, a plane-wave PAW code, using LAK, a meta-GGA functional, with spin. DFT starts from a learned potential's guess (PET-MAD or PET-OMat) where that lies near the starting structure, and from the starting structure too where the guess goes far. A few collinear magnetic orders are tried wherever a moment survives, and the relaxation keeps the starting symmetry unless such an order lowers it. All this is at 0 K, for perfectly ordered crystals, without zero-point energy, spin–orbit coupling, a Hubbard U or long-range dispersion forces. VASP gives the energies, forces and stresses, and our own optimiser moves the atoms and the cell, with the stress corrected for the finite cutoff."}, "values": {"volume_Å3_per_atom": 11.15, "density_g_per_cm3": 6.37, "formation_energy_eV_per_atom": -3.573, "band_gap_eV": 4.48, "least_direct_gap_eV": 4.57, "magnetic_order": "none"}, "structure": {"cell": {"a": 5.406, "c": 13.217}, "sites": [["La", "6a", 0, 0, 0.25], ["Al", "6b", 0, 0, 0], ["O", "18e", 0.471, 0, 0.25]], "relaxed_in": "LAK", "starting_structure": "a measured one from the Crystallography Open Database", "before_relaxation": {"space_group": "R-3c", "cell": {"a": 5.36, "c": 13.086}, "sites": [["La", "6a", 0, 0, 0.25], ["Al", "6b", 0, 0, 0], ["O", "18e", 0.4719, 0, 0.25]]}}, "measured": ["Measured at an unlisted temperature: a = 5.360 Å and c = 13.086 Å (Journal of Physics: Condensed Matter 12, 349, 2000; COD 1521190). The relaxed volume is 2.7% larger. In the measured cell, the relaxed fractional coordinates put every atom within 0.01 Å of its measured place."], "notes_on_the_results": {"notes": ["Relaxed LaAlO₃: space group R-3c, 10 atoms in the primitive cell, 11.15 Å³ per atom, 6.37 g/cm³", "Neighbours: La has 12 O (3 at 2.55, 6 at 2.70 and 3 at 2.86 Å) [LaO₁₂ cuboctahedron]. Al has 6 O at 1.92 Å [AlO₆ octahedron]. O has 2 Al at 1.92 Å (171° apart) and 4 La (1 at 2.55, 2 at 2.70 and 1 at 2.86 Å). The shortest La–Al distance is 3.30 Å, La–La 3.82 Å and Al–Al 3.82 Å.", "Formation energy: −3.573 eV per atom, from double hcp La (space group P6_3/mmc, antiferromagnetic in LAK, unlike the real metal), fcc Al (space group Fm-3m) and O₂ molecules.", "Magnetism: no moments survive from a start with parallel spins.", "Band gap (LAK): 4.48 eV, indirect, from the zone-boundary point k = (0, 0.5, 1) to Γ. The least direct gap is 4.57 eV, at Γ. Here k is in the reciprocal axes of the conventional cell."]}, "run_times": {"this_calculation": ["VASP, LAK single point, 2 runs (10 atoms): 2.0 min (50 k-points, spin-polarised, light settings) and 2.6 min (6×6×6 k-mesh) on 4 vCPUs (Intel Xeon).", "The learned potential PET-OMat, finite-difference Hessian to precondition DFT's relaxation (10 atoms): 11 s on 4 vCPUs (AMD EPYC).", "VASP, LAK relaxation (10 atoms, 50 k-points, 10 steps): 18 min on 4 vCPUs (Intel Xeon).", "VASP, LAK single point with band energies (10 atoms, 108 k-points, bands at 73 k-points): 6.1 min on 4 vCPUs (Intel Xeon).", "Together these used 1.9 vCPU-hours."]}}